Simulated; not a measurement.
{"series": "Ions by the loss of X from Ni(iPr-amd)X, in the gas", "what_changes": "the ligand X", "about": "These values are gathered from the members' own records, and the series may have further members that aren't given here. A pair of members is compared in the methods that have both. The methods disagree on it if two put it in opposite orders, each by more than any stated margin, and it's otherwise too close to tell if one is within that margin. Signs are counted likewise. A percentage is null where the mean size is within the margin. Agreement between methods doesn't show that they're right.", "quantities": [{"quantity": "the threshold at 0 K of dissociative attachment, with the electron on what is lost, in eV", "methods_and_checks": ["A threshold is the least energy that an electron has to bring for the parts at rest, with no barrier or resonance calculated, and a negative one means that the step gives out energy. Single points in PySCF, in a triple-zeta basis with diffuse functions (quadruple zeta for CCSD(T)), on ωB97X-D3(BJ) structures, with a shared spin–orbit shift and, unless the value is vertical, zero-point energy. A member may never have been made. Each ion has the lowest form that any start reached. Other isomers weren't searched for, and may lie lower. Thresholds of attachment aren't checked against measurements."], "members": [{"member": "e⁻ + NiH(iPr-amd) → Ni(iPr-amd) + H⁻ (X = H)", "ωB97M-V": 1.85, "PBE0-D3(BJ)": 2.0, "r²SCAN-D4": 2.14, "B2GP-PLYP-D3(BJ)": 1.54}, {"member": "e⁻ + NiF(iPr-amd) → Ni(iPr-amd) + F⁻ (X = F)", "ωB97M-V": 1.69, "PBE0-D3(BJ)": 1.79, "r²SCAN-D4": 2.01, "B2GP-PLYP-D3(BJ)": 1.21}, {"member": "e⁻ + Ni(OH)(iPr-amd) → Ni(iPr-amd) + OH⁻ (X = OH, hydroxo)", "ωB97M-V": 2.17, "PBE0-D3(BJ)": 2.3, "r²SCAN-D4": 2.48, "B2GP-PLYP-D3(BJ)": 1.67}], "agreement": {"margin": 0.05, "all methods": {"on_each_member's_sign": {"agree": 3, "disagree": 0}, "on_each_pair's_order": {"agree": 3, "disagree": 0}}, "PBE0-D3(BJ) against ωB97M-V": {"on_each_member's_sign": {"agree": 3, "disagree": 0}, "on_each_pair's_order": {"agree": 3, "disagree": 0}, "mean_difference": 0.127, "mean_absolute_difference_as_percent_of_the_mean_size": 6.7, "mean_absolute_difference_in_changes_between_members_as_percent_of_their_mean_size": 10.4}, "r²SCAN-D4 against ωB97M-V": {"on_each_member's_sign": {"agree": 3, "disagree": 0}, "on_each_pair's_order": {"agree": 3, "disagree": 0}, "mean_difference": 0.307, "mean_absolute_difference_as_percent_of_the_mean_size": 16.1, "mean_absolute_difference_in_changes_between_members_as_percent_of_their_mean_size": 6.2}, "B2GP-PLYP-D3(BJ) against ωB97M-V": {"on_each_member's_sign": {"agree": 3, "disagree": 0}, "on_each_pair's_order": {"agree": 3, "disagree": 0}, "mean_difference": -0.43, "mean_absolute_difference_as_percent_of_the_mean_size": 22.6, "mean_absolute_difference_in_changes_between_members_as_percent_of_their_mean_size": 39.6}}}, {"quantity": "the threshold at 0 K of dissociative ionisation, in eV", "methods_and_checks": ["A threshold is the least energy that an electron has to bring for the parts at rest, with no barrier or resonance calculated, and a negative one means that the step gives out energy. Single points in PySCF, in a triple-zeta basis with diffuse functions (quadruple zeta for CCSD(T)), on ωB97X-D3(BJ) structures, with a shared spin–orbit shift and, unless the value is vertical, zero-point energy. A member may never have been made. Each ion has the lowest form that any start reached. Other isomers weren't searched for, and may lie lower. The check that follows covers only the members that are marked as within it. On 16 measured thresholds of dissociative ionisation (of halomethanes, three hydrides and three carbonyls), ωB97M-V is off by a mean of 0.25 eV (2.1%), which passes the limit of 3% that was set beforehand, as do its trends."], "members": [{"member": "e⁻ + NiH(iPr-amd) → Ni(iPr-amd)⁺ + H + 2 e⁻ (X = H)", "ωB97M-V": 8.9, "PBE0-D3(BJ)": 8.68, "r²SCAN-D4": 8.76, "B2GP-PLYP-D3(BJ)": 8.37}, {"member": "e⁻ + NiF(iPr-amd) → Ni(iPr-amd)⁺ + F + 2 e⁻ (X = F)", "ωB97M-V": 11.32, "PBE0-D3(BJ)": 11.11, "r²SCAN-D4": 11.23, "B2GP-PLYP-D3(BJ)": 10.88}, {"member": "e⁻ + Ni(OH)(iPr-amd) → Ni(iPr-amd)⁺ + OH + 2 e⁻ (X = OH, hydroxo)", "ωB97M-V": 10.16, "PBE0-D3(BJ)": 9.97, "r²SCAN-D4": 10.03, "B2GP-PLYP-D3(BJ)": 9.73}], "agreement": {"margin": 0.05, "all methods": {"on_each_member's_sign": {"agree": 3, "disagree": 0}, "on_each_pair's_order": {"agree": 3, "disagree": 0}}, "PBE0-D3(BJ) against ωB97M-V": {"on_each_member's_sign": {"agree": 3, "disagree": 0}, "on_each_pair's_order": {"agree": 3, "disagree": 0}, "mean_difference": -0.207, "mean_absolute_difference_as_percent_of_the_mean_size": 2.0, "mean_absolute_difference_in_changes_between_members_as_percent_of_their_mean_size": 1.2}, "r²SCAN-D4 against ωB97M-V": {"on_each_member's_sign": {"agree": 3, "disagree": 0}, "on_each_pair's_order": {"agree": 3, "disagree": 0}, "mean_difference": -0.12, "mean_absolute_difference_as_percent_of_the_mean_size": 1.2, "mean_absolute_difference_in_changes_between_members_as_percent_of_their_mean_size": 2.1}, "B2GP-PLYP-D3(BJ) against ωB97M-V": {"on_each_member's_sign": {"agree": 3, "disagree": 0}, "on_each_pair's_order": {"agree": 3, "disagree": 0}, "mean_difference": -0.467, "mean_absolute_difference_as_percent_of_the_mean_size": 4.6, "mean_absolute_difference_in_changes_between_members_as_percent_of_their_mean_size": 4.1}}}, {"quantity": "the threshold at 0 K of dissociative attachment, with the electron on what remains, in eV", "methods_and_checks": ["A threshold is the least energy that an electron has to bring for the parts at rest, with no barrier or resonance calculated, and a negative one means that the step gives out energy. Single points in PySCF, in a triple-zeta basis with diffuse functions (quadruple zeta for CCSD(T)), on ωB97X-D3(BJ) structures, with a shared spin–orbit shift and, unless the value is vertical, zero-point energy. A member may never have been made. Each ion has the lowest form that any start reached. Other isomers weren't searched for, and may lie lower. Thresholds of attachment aren't checked against measurements."], "members": [{"member": "e⁻ + NiH(iPr-amd) → Ni(iPr-amd)⁻ (rearranged) + H (X = H)", "note": "Ni(iPr-amd)⁻ has 1 stretched or broken Ni–N bond (4.15 Å). So this value isn't comparable with an intact ion's. In ωB97M-V, Ni(iPr-amd)⁻ is a mixture of spins (⟨S²⟩ is 0.89, against 0.00 for a pure singlet), and no energy is corrected for that. The run of Ni(iPr-amd)⁻ with spin–orbit coupling didn't converge in its own spin, so its values lack that shift.", "ωB97M-V": 2.18, "PBE0-D3(BJ)": 2.11, "r²SCAN-D4": 2.28, "B2GP-PLYP-D3(BJ)": 1.69}, {"member": "e⁻ + NiF(iPr-amd) → Ni(iPr-amd)⁻ (rearranged) + F (X = F)", "note": "Ni(iPr-amd)⁻ has 1 stretched or broken Ni–N bond (4.15 Å). So this value isn't comparable with an intact ion's. In ωB97M-V, Ni(iPr-amd)⁻ is a mixture of spins (⟨S²⟩ is 0.89, against 0.00 for a pure singlet), and no energy is corrected for that. The run of Ni(iPr-amd)⁻ with spin–orbit coupling didn't converge in its own spin, so its values lack that shift.", "ωB97M-V": 4.59, "PBE0-D3(BJ)": 4.54, "r²SCAN-D4": 4.76, "B2GP-PLYP-D3(BJ)": 4.21}, {"member": "e⁻ + Ni(OH)(iPr-amd) → Ni(iPr-amd)⁻ (rearranged) + OH (X = OH, hydroxo)", "note": "Ni(iPr-amd)⁻ has 1 stretched or broken Ni–N bond (4.15 Å). So this value isn't comparable with an intact ion's. In ωB97M-V, Ni(iPr-amd)⁻ is a mixture of spins (⟨S²⟩ is 0.89, against 0.00 for a pure singlet), and no energy is corrected for that. The run of Ni(iPr-amd)⁻ with spin–orbit coupling didn't converge in its own spin, so its values lack that shift.", "ωB97M-V": 3.43, "PBE0-D3(BJ)": 3.41, "r²SCAN-D4": 3.55, "B2GP-PLYP-D3(BJ)": 3.05}], "agreement": {"margin": 0.05, "all methods": {"on_each_member's_sign": {"agree": 3, "disagree": 0}, "on_each_pair's_order": {"agree": 3, "disagree": 0}}, "PBE0-D3(BJ) against ωB97M-V": {"on_each_member's_sign": {"agree": 3, "disagree": 0}, "on_each_pair's_order": {"agree": 3, "disagree": 0}, "mean_difference": -0.0467, "mean_absolute_difference_as_percent_of_the_mean_size": 1.4, "mean_absolute_difference_in_changes_between_members_as_percent_of_their_mean_size": 2.1}, "r²SCAN-D4 against ωB97M-V": {"on_each_member's_sign": {"agree": 3, "disagree": 0}, "on_each_pair's_order": {"agree": 3, "disagree": 0}, "mean_difference": 0.13, "mean_absolute_difference_as_percent_of_the_mean_size": 3.8, "mean_absolute_difference_in_changes_between_members_as_percent_of_their_mean_size": 2.9}, "B2GP-PLYP-D3(BJ) against ωB97M-V": {"on_each_member's_sign": {"agree": 3, "disagree": 0}, "on_each_pair's_order": {"agree": 3, "disagree": 0}, "mean_difference": -0.417, "mean_absolute_difference_as_percent_of_the_mean_size": 12.3, "mean_absolute_difference_in_changes_between_members_as_percent_of_their_mean_size": 4.6}}}]}